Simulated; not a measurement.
{"formula": "Cd2GeSe4", "space_group": "I-4", "property": "effective masses", "method": {"name": "r²SCAN+rVV10 without spin–orbit coupling or phonons, as the bare bands' conductivity masses, averaged over each edge's carriers at 300 K", "program": "The DFT code and BoltzTraP2 26.3.1", "known_error": "In our tests against HSE06 with spin–orbit coupling, r²SCAN's mean masses were 8% off for the electrons of 12 semiconductors and 13% off for the holes of nine, which were mostly too light."}, "notes": ["A carrier's mass is the harmonic mean over directions.", "The distance to the next band is the least at one k-point, among the states within 0.1 eV of the edge.", "Spin–orbit coupling splits a degenerate valence top, and can make the holes' density-of-states mass lighter.", "The remaining notes are on the crystal's structure and ground state.", "The gap in r²SCAN+rVV10 is typically 20 to 30% too narrow, by our tests."], "structure": {"cell": {"a": 5.717, "c": 11.315}, "sites": [["Cd", "2a", 0, 0, 0], ["Cd", "2c", 0, 0.5, 0.25], ["Ge", "2b", 0, 0, 0.5], ["Se", "8g", 0.1958, 0.2581, 0.6311]], "relaxed_in": "r²SCAN+rVV10", "starting_structure": "a calculated one from the Open Quantum Materials Database"}, "values": {"electron_mass_mₑ": 0.16, "electron_masses_by_direction_mₑ": {"in the ab plane": 0.15, "along c": 0.16}, "electron_density_of_states_mass_mₑ": 0.15, "effective_density_of_conduction_states_at_300_K_per_cm3": 1.4e+18, "conduction_bottom_at": "Γ", "distance_to_the_next_conduction_band_eV": 1.41, "hole_mass_mₑ": 0.72, "hole_masses_by_direction_mₑ": {"in the ab plane": 0.69, "along c": 0.79}, "hole_density_of_states_mass_mₑ": 1.9, "effective_density_of_valence_states_at_300_K_per_cm3": 6.6e+19, "valence_top_at": "Γ", "distance_to_the_next_valence_band_eV": 0.0}, "ground_state": {"method": "r²SCAN+rVV10", "program": "dft", "energy_above_hull_meV_per_atom": 0, "magnetic_order": "none"}, "notes_on_the_results": {"notes": ["Two bands meet at the valence top, to within 5 meV.", "The remaining notes are on the crystal's structure and ground state.", "An estimate puts this formula's other structure higher. It rests on a stored DFT result in the DFT code's r²SCAN, shifted by a fit to the scale of the DFT code's r²SCAN+rVV10. Only the shift depends on a structure that a learned potential relaxed."]}, "run_times": {"this_property": ["r²SCAN+rVV10 single point with band energies, 2 runs (7 atoms, 4×4×4 k-mesh): 9 s (bands at 39 k-points) and 10 s (bands at 1 k-point) on 4 vCPUs.", "r²SCAN+rVV10 single point with band energies, 5 runs (7 atoms, 4×4×4 k-mesh): from 10 s (bands at 320 k-points) to 15 s (bands at 247 k-points) on 16 vCPUs, summing to 60 s.", "BoltzTraP2, band interpolation and Boltzmann transport (7 atoms, 4 bands, 780 irreducible k-points): 23 s on 4 vCPUs (AMD EPYC).", "Together these used 19 vCPU-minutes."]}}